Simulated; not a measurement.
{"formula": "RhIr2Ga8", "space_group": "C2/m", "property": "electric field gradients and quadrupole couplings", "method": {"name": "r²SCAN", "program": "dft", "known_error": "These runs use's own PAW data, which differ from the ground state's."}, "notes": ["The gradients are for atoms at rest. Vzz is the tensor's principal value of largest size. A coupling is the size of eQVzz/h, for the isotope's tabulated quadrupole moment Q (Stone, IAEA, INDC(NDS)-0833, 2021). A site's number counts its element's sites in the structure's order.", "Spin–orbit coupling is left out, which can move the gradients at and beside Ir. In our tests it moved some heavy elements' by next to nothing, and Bi's in Bi₂Se₃ by over half."], "caution": "Some of these results are doubtful; see the notes after them.", "structure": {"cell": {"a": 8.627, "b": 10.034, "c": 4.4, "beta": 107.72}, "sites": [["Rh", "2a", 0, 0, 0], ["Ir", "4g", 0, 0.2813, 0], ["Ga", "4h", 0, 0.1485, 0.5], ["Ga", "4i", 0.4117, 0, 0.7046], ["Ga", "8j", 0.2393, 0.3638, 0.8306]], "relaxed_in": "r²SCAN", "starting_structure": "a calculated one from the Alexandria database"}, "values": {"sites": {"Rh": {"Vzz_1e21_V_per_m2": -6.09, "asymmetry": 0.65}, "Ir": {"Vzz_1e21_V_per_m2": 16.1, "asymmetry": 0.53, "Vzz_axis": "at 78° to its shortest bond (to Ga)", "isotope": "191Ir", "quadrupole_coupling_size_MHz": 317, "highest_NQR_line_MHz": 166}, "Ga1": {"Vzz_1e21_V_per_m2": 17.0, "asymmetry": 0.68, "isotope": "69Ga", "quadrupole_coupling_size_MHz": 70.3, "highest_NQR_line_MHz": 37.8}, "Ga2": {"Vzz_1e21_V_per_m2": 14.6, "asymmetry": 0.32, "isotope": "69Ga", "quadrupole_coupling_size_MHz": 60.3, "highest_NQR_line_MHz": 30.7}, "Ga3": {"Vzz_1e21_V_per_m2": 12.1, "asymmetry": 0.92, "isotope": "69Ga", "quadrupole_coupling_size_MHz": 49.9, "highest_NQR_line_MHz": 28.3}}}, "ground_state": {"method": "r²SCAN", "program": "dft", "energy_above_hull_meV_per_atom": 113, "magnetic_order": "none"}, "notes_on_the_results": {"notes": ["By Löwdin's projections in the DFT code, Ir's d orbitals hold 8.10 electrons, and dxy + dx²−y² − (dxz + dyz)/2 − dz² is −0.08, with z along the axis of Vzz. These counts move charge from anions to cations, so they compare only between sites with like neighbours, and to about 0.03 electron. A positive imbalance makes Vzz more positive, but uneven p orbitals, which aren't counted, often outweigh it.", "The gradient at Ir is less sure than the known error says.", "At Rh, Ga1, Ga2 and Ga3, a coarser mesh of k-points may change the gradient by up to a quarter, or by 0.04 × 10²¹ V/m² where it is small.", "Where the asymmetry is near 1, Vzz's sign and axis say little."]}, "run_times": {"this_property": ["r²SCAN single point with electric field gradients (11 atoms, 1,152 k-points): 3.8 min on 4 vCPUs (Intel Xeon).", "r²SCAN single point with electric field gradients on a coarser k-mesh as a check (11 atoms, 539 k-points): 1.7 min on 4 vCPUs (Intel Xeon).", "r²SCAN single point (11 atoms, 539 k-points): 9 s on 16 vCPUs (AMD EPYC).", "Together these used 25 vCPU-minutes."]}}